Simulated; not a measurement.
{"formula": "SrHfTe3", "space_group": "C2/m", "property": "orbital make-up of the electronic states", "method": {"name": "r²SCAN+rVV10, with Löwdin's projections of the states", "program": "our DFT code", "known_error": "In our tests on 61 crystals, our DFT code and VASP agreed within 0.05 eV on a centre and 1 point on a share nine times in ten, but another choice of orbitals often changes a share by 10 to 60% of itself, and typically moves a centre by 0.1 eV, or by 0.3 for an early metal's d and 0.7 for a metal's p."}, "notes": ["Our DFT code projects the states on free atoms' orbitals, made orthogonal by Löwdin's method, and our own script averages over energy, so counts and shares are approximate.", "A shell's centre is the mean energy of the middle 80% of its filled states, over all its element's atoms, and its marks are the means around their 10% and 90% points. Its count includes its share of the bonds, so a formally empty shell has one too.", "Energies are from the valence-band top, and states are counted down to −17 eV. A shell may have gaps between its marks, so its centre is a mean and needn't be a level. Weight in a distant band can pull a mark far out, and the centre too.", "The shares of the highest filled and the lowest empty state are means over any states that are degenerate with them. Those within 0.3 eV can differ, since a flatter band nearby can outweigh that state.", "The rest of the states lies in shells that aren't named, such as most elements' outer s, or in no orbital, as between the atoms. Most metals' empty p shells aren't projected on, so their neighbours' counts and shares take in part of that weight.", "The empty d shell of Sr is projected on for the shares, and not for the counts.", "The d shell of Sr is wide enough to take in part of the neighbours' states, so its weight in the filled states can be too high.", "These states are calculated without spin–orbit coupling, which would split Hf 5d and Te 5p.", "The remaining notes are on the crystal's structure and ground state.", "Without spin–orbit coupling, a narrow gap in r²SCAN+rVV10 of a compound of Sb, Te, Hg or Tl can be too wide as well as too narrow.", "With spin–orbit coupling a gap in r²SCAN+rVV10 is usually too narrow, so it needn't be nearer the real one than the gap without."], "caution": "The crystal's structure or ground state is in some doubt; see the notes after the results.", "values": {"filled_shells": {"Hf 5d": {"electrons_per_atom": 2.7, "centre_eV": null, "lower_mark_eV": null, "upper_mark_eV": -1.4}, "Te 5s": {"electrons_per_atom": 1.8, "centre_eV": -10.55, "lower_mark_eV": -11.1, "upper_mark_eV": -9.1}, "Te 5p": {"electrons_per_atom": 4.8, "centre_eV": -2.09, "lower_mark_eV": -3.6, "upper_mark_eV": -0.8}}, "shares_within_0.3_eV_of_the_valence_band_top_percent": {"Te 5p": 91, "Hf 5d": 4, "Sr 4d": 3, "Te 5s": 1, "the rest": 2}, "shares_within_0.3_eV_of_the_conduction_band_bottom_percent": {"Hf 5d": 63, "Sr 4d": 18, "Te 5p": 11, "Te 5s": 1, "the rest": 7}, "shares_of_the_highest_filled_state_percent": {"Te 5p": 94, "Hf 5d": 3, "Te 5s": 1, "the rest": 2}, "shares_of_the_lowest_empty_state_percent": {"Hf 5d": 57, "Sr 4d": 29, "Te 5p": 8, "Te 5s": 2, "the rest": 4}}, "structure": {"cell": {"a": 7.534, "b": 12.743, "c": 8.12, "beta": 111.05}, "sites": [["Sr", "2a", 0, 0, 0], ["Sr", "2d", 0, 0.5, 0.5], ["Hf", "4g", 0, 0.3341, 0], ["Te", "4i", 0.2754, 0, 0.7741], ["Te", "8j", 0.2232, 0.3124, 0.7745]], "relaxed_in": "r²SCAN+rVV10", "starting_structure": "a calculated one from the Alexandria database"}, "ground_state": {"method": "r²SCAN+rVV10", "program": "our DFT code", "energy_above_hull_meV_per_atom": 97, "magnetic_order": "none"}, "notes_on_the_results": {"notes": ["Part of Hf 5d lies far down, among the s bands, which pull its lower mark down to −8.2 eV, and can pull its centre too, which comes out at −2.79 eV, so neither is given as a value.", "The remaining notes are on the crystal's structure and ground state.", "Another structure of this formula, one built by analogy with a form of SrHfS₃, in space group Pnma, lies 22 meV per atom below the crystal."]}, "run_times": {"this_property": ["Our DFT code, r²SCAN+rVV10 single point with density of states, 2 runs (10 atoms, 4×4×4 k-mesh, 648-point k-mesh for the density of states): 41 to 75 s each on 16 vCPUs.", "Of these, the runs added for the analysis of the shells (methods run: r²SCAN+rVV10) used 20 vCPU-minutes.", "Of these, the runs added for the analysis of the band edges (methods run: r²SCAN+rVV10) used 11 vCPU-minutes.", "A calculation may also rest on runs that weren't added for it."]}}